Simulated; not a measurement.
{"formula": "NBrCl", "space_group": "P-1", "property": "band gap", "method": {"name": "HSE06, without phonons or spin–orbit coupling, but for the values that name the coupling", "program": "dft", "known_error": "In our tests on 150 semiconductors to which it gave 1 to 4 eV, HSE06 missed the measured gap by 0.3 eV on average, and was up to about 1 eV too narrow in ionic ones."}, "notes": ["Coordinates of k are in the reciprocal axes of the conventional cell."], "structure": {"cell": {"a": 3.898, "b": 6.469, "c": 6.811, "alpha": 67.94, "beta": 82.74, "gamma": 89.21}, "sites": [["N", "2i", 0.1086, 0.5134, 0.4367], ["Br", "1a", 0, 0, 0], ["Br", "1f", 0.5, 0, 0.5], ["Cl", "2i", 0.2566, 0.7469, 0.8471]], "relaxed_in": "r²SCAN+rVV10", "starting_structure": "a calculated one from the Alexandria database"}, "values": {"band_gap_eV": 3.04, "gap_type": "indirect", "valence_top_at": "Γ", "conduction_bottom_at": "zone-boundary point k = (0, 0.5, 0)", "least_direct_gap_eV": 3.11, "least_direct_gap_at": "zone-boundary point k = (0, 0.5, 0)", "band_gap_with_spin_orbit_eV": 3.03}, "ground_state": {"method": "r²SCAN+rVV10", "program": "dft", "energy_above_hull_meV_per_atom": 14, "band_gap_eV": 2.04, "magnetic_order": "none"}, "notes_on_the_results": {"notes": ["The gap with spin–orbit coupling is HSE06's, less the 0.01 eV that the coupling takes from the gap in r²SCAN on this structure.", "The remaining notes are on the crystal's structure and ground state.", "The crystal's relaxation began in space group P1 with 6 atoms in the primitive cell, and ended within 0.03 Å of the higher symmetry of space group P-1."]}, "run_times": {"this_property": ["HSE06 single point with band energies (6 atoms, 54 k-points, bands at 7 k-points): 19 s on 16 vCPUs (Intel Xeon).", "r²SCAN single point, 2 runs (6 atoms): 16 s (54 k-points) and 24 s (240 k-points) on 4 vCPUs (Intel Xeon).", "r²SCAN single point with band energies, 3 runs (6 atoms, 54 k-points): from 12 s (bands at 15 k-points) to 33 s (bands at 215 k-points) on 4 vCPUs (Intel Xeon), summing to 61 s.", "r²SCAN+SOC single point with band energies (6 atoms, 54 k-points, with a search for the band edges over many further k-points): 14 s on 16 vCPUs (Intel Xeon).", "Together these used 16 vCPU-minutes.", "Of these, the runs added for a study of the band edges with spin–orbit coupling (methods run: r²SCAN, r²SCAN+SOC) used 10 vCPU-minutes.", "A calculation may also rest on runs that weren't added for it."]}}